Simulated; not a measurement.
{"formula": "Pt2RhS6", "space_group": "C2/m", "property": "plasma frequency and Fermi velocity", "method": {"name": "r²SCAN+rVV10", "program": "The DFT code and BoltzTraP2 26.3.1", "known_error": "In our tests on 28 metals, its plasma frequencies missed the measured ones by 13% in the median and were mostly too high, most of all in the magnets Fe and FeSn, at 1.7 and 2.6 times the measured."}, "notes": ["BoltzTraP2 interpolated the bands from 326 irreducible k-points. The sums over the Fermi surface are at 300 K, without spin–orbit coupling. The plasma frequency is Drude's, unscreened. All electrons are taken to have one mean free path λ, which isn't calculated. Correlations that make electrons heavier are left out."], "values": {"plasma_frequency_eV": 1.94, "rms_fermi_velocity_1e5_m_per_s": 2.74, "resistivity_times_mean_free_path_1e-16_ohm_m2": 38.2, "lowest_plasma_frequency_eV": 1.16, "highest_plasma_frequency_eV": 2.44, "resistivity_times_mean_free_path_along_best_axis_1e-16_ohm_m2": 24.8, "resistivity_times_mean_free_path_along_worst_axis_1e-16_ohm_m2": 102}, "structure": {"cell": {"a": 10.777, "b": 3.515, "c": 9.714, "beta": 112.18}, "sites": [["Pt", "4i", 0.3333, 0, 0.6675], ["Rh", "2a", 0, 0, 0], ["S", "4i", 0.0068, 0, 0.2458], ["S", "4i", 0.3268, 0, 0.4179], ["S", "4i", 0.3422, 0, 0.9155]], "relaxed_in": "r²SCAN+rVV10", "starting_structure": "a calculated one from the Alexandria database"}, "ground_state": {"method": "r²SCAN+rVV10", "program": "dft", "energy_above_hull_meV_per_atom": 82, "magnetic_order": "none"}, "notes_on_the_results": {"notes": ["The plasma frequency is 2.44 eV along b, 2.00 at 7° from the normal to the ab plane and 1.16 at 7° from a, with a root mean square of 1.94. On their own k-mesh, these sums have 0.36 states per eV and atom at the Fermi level.", "The resistivity times λ is 24.8 × 10⁻¹⁶ Ω m² along b, 35.3 at 9° from the normal to the ab plane and 102 at 9° from a, with a harmonic mean of 38.2."]}, "run_times": {"this_property": ["r²SCAN+rVV10 single point with band energies, 3 runs (9 atoms, 288 k-points): from 8 s (bands at 326 k-points) to 14 s (bands at 320 k-points) on 16 vCPUs (AMD EPYC), summing to 33 s.", "BoltzTraP2, band interpolation and Boltzmann transport, 2 runs (9 atoms): 4 s (5 bands, 125 irreducible k-points) and 4 s (4 bands, 326 irreducible k-points) on 4 vCPUs (AMD EPYC).", "Together these used 9.3 vCPU-minutes."]}}